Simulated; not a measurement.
{"formula": "Ta6MnAl", "space_group": "Pm-3", "property": "relaxed structure and formation energy", "method": {"name": "r²SCAN", "program": "dft", "known_error": "On magnetic metals in our tests, it missed measured formation enthalpies by 0.08 eV per atom and volumes by 2% on average. Its competing phases and elements may have used any of our builds. Put on one zero, their energies agreed within 0.13 meV per atom in nine of ten, but about one magnetic run in fifty ended in another state."}, "notes": ["A learned potential took the relaxation's first steps, and DFT finished it. No distortion of lower symmetry was looked for, except any that an order of spins or orbitals brings, so the crystal may be unstable against one.", "The values with spin–orbit coupling rest on a further run, with no atom moved and the spins started along c. All the others leave it out.", "The hull is built from a list of measured and predicted phases of these elements, in the same method. Most of those were relaxed by a learned potential and then loosely by DFT, which in a few left the potential's cell as it was.", "In our tests the cohesive energies of 22 transition metals missed by 0.4 eV per atom on average, and a compound carries its elements' errors in proportion.", "The states at the Fermi level are averaged over about 0.1 eV.", "The formation energy is relative to bcc Ta, antiferromagnetic δ-Mn (lower in r²SCAN than its usual form) and fcc Al.", "Our list of phases has no other structure of this formula, so none was compared.", "r²SCAN can give a metal moments that are too large, or that the real one lacks, and can choose the wrong order."], "values": {"formation_energy_eV_per_atom": -0.105, "energy_above_hull_meV_per_atom": 47, "cohesive_energy_eV_per_atom": 6.92, "band_gap_eV": 0.0, "states_at_fermi_level_per_eV_per_atom": 0.71, "unenhanced_sommerfeld_coefficient_mJ_per_K2_per_mol_of_atoms": 1.67, "density_g_per_cm3": 14.15, "volume_Å3_per_atom": 17.13, "magnetic_order": "ferrimagnetic", "kind_of_order_is_decided_in_this_method": true, "net_moment_μB_per_formula_unit": 0.65, "formation_energy_with_spin_orbit_eV_per_atom": -0.105, "band_gap_with_spin_orbit_eV": 0.0, "states_at_fermi_level_with_spin_orbit_per_eV_per_atom": 0.69, "dimensions_of_bonding": 3, "is_polar": false, "nearest_neighbours_Å": {"Ta–Ta": 2.55, "Ta–Mn": 2.88, "Ta–Al": 2.89}, "neighbours": {"Ta": "10 Ta (1 at 2.55, 1 at 2.61 and 8 at 3.16 Å), 2 Mn at 2.88 Å and 2 Al at 2.89 Å", "Mn": "12 Ta at 2.88 Å [icosahedron]", "Al": "12 Ta at 2.89 Å [icosahedron]"}, "lowest_mixture_of_other_formulas": [{"formula": "Ta7Al", "space_group": "F4_132", "share_of_atoms": 0.6, "formation_energy_eV_per_atom": -0.124, "structure_is_from": "our own calculations"}, {"formula": "TaMn", "space_group": "Pm-3m", "share_of_atoms": 0.25, "formation_energy_eV_per_atom": -0.131, "structure_is_by_analogy": true}, {"formula": "Ta2Al", "space_group": "P4_2/mnm", "share_of_atoms": 0.15, "formation_energy_eV_per_atom": -0.302, "structure_is_from": "the Materials Project"}], "energy_above_that_mixture_meV_per_atom": 47}, "structure": {"cell": {"a": 5.156}, "sites": [["Ta", "6f", 0.2473, 0, 0.5], ["Mn", "1a", 0, 0, 0], ["Al", "1b", 0.5, 0.5, 0.5]], "relaxed_in": "r²SCAN", "before_relaxation": {"source": "a calculated one from the Alexandria database", "space_group": "Pm-3", "cell": {"a": 5.153}, "sites": [["Ta", "6f", 0.2463, 0, 0.5], ["Mn", "1a", 0, 0, 0], ["Al", "1b", 0.5, 0.5, 0.5]]}}, "run_times": {"relaxation_and_ground_state": ["The learned potential PET-OMat, first guess at the structure, which DFT may not use (8 atoms): 11 s on 4 vCPUs (Intel Xeon).", "r²SCAN single point, 5 runs (spin-polarised): from 7 s (8 atoms, 5×5×5 k-mesh) to 20 s (16 atoms, 6×6×6 k-mesh, light settings) on 4 vCPUs (Intel Xeon), summing to 73 s.", "r²SCAN single point, 5 runs (spin-polarised): from 13 s (16 atoms, 216 k-points, light settings) to 66 s (32 atoms, 160 k-points) on 16 vCPUs, summing to 2.8 min.", "r²SCAN relaxation, 3 runs (spin-polarised): from 9 s (8 atoms, 250 k-points, 5 steps) to 52 s (32 atoms, 72 k-points, 4 steps) on 16 vCPUs (AMD EPYC), summing to 84 s.", "r²SCAN single point with band energies (8 atoms, 686 k-points, bands at 100 k-points, spin-polarised): 12 s on 16 vCPUs (AMD EPYC).", "r²SCAN single point with density of states (8 atoms, 128 k-points, 1,024-point k-mesh for the density of states, spin-polarised): 14 s on 4 vCPUs (Intel Xeon).", "r²SCAN+SOC single point with density of states (8 atoms, 128 k-points, 1,024-point k-mesh for the density of states): 29 s on 16 vCPUs (AMD EPYC).", "Together these used 84 vCPU-minutes."]}}